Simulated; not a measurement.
{"formula": "Ti4CP2N", "space_group": "P-3m1", "property": "plasma frequency and Fermi velocity", "method": {"name": "r²SCAN", "program": "The DFT code and BoltzTraP2 26.3.1", "known_error": "In our tests on 28 metals, its plasma frequencies missed the measured ones by 13% in the median and were mostly too high, most of all in the magnets Fe and FeSn, at 1.7 and 2.6 times the measured."}, "notes": ["BoltzTraP2 interpolated the bands from 635 irreducible k-points. The sums over the Fermi surface are at 300 K, without spin–orbit coupling. The plasma frequency is Drude's, unscreened. All electrons are taken to have one mean free path λ, which isn't calculated. Correlations that make electrons heavier are left out."], "structure": {"cell": {"a": 3.174, "c": 11.339}, "sites": [["Ti", "2d", "1/3", "2/3", 0.1021], ["Ti", "2d", "1/3", "2/3", 0.4012], ["C", "1a", 0, 0, 0], ["P", "2d", "1/3", "2/3", 0.747], ["N", "1b", 0, 0, 0.5]], "relaxed_in": "r²SCAN", "starting_structure": "a calculated one from the Open Quantum Materials Database"}, "values": {"plasma_frequency_eV": 3.56, "rms_fermi_velocity_1e5_m_per_s": 3.77, "resistivity_times_mean_free_path_1e-16_ohm_m2": 14.9, "lowest_plasma_frequency_eV": 2.98, "highest_plasma_frequency_eV": 3.82, "resistivity_times_mean_free_path_along_best_axis_1e-16_ohm_m2": 13.0, "resistivity_times_mean_free_path_along_worst_axis_1e-16_ohm_m2": 21.1}, "ground_state": {"method": "r²SCAN", "program": "dft", "energy_above_hull_meV_per_atom": 60, "magnetic_order": "none"}, "notes_on_the_results": {"notes": ["The plasma frequency is 3.82 eV in the ab plane and 2.98 along c, with a root mean square of 3.56. On their own k-mesh, these sums have 0.42 states per eV and atom at the Fermi level.", "The resistivity times λ is 13.0 × 10⁻¹⁶ Ω m² in the ab plane and 21.1 along c, with a harmonic mean of 14.9."]}, "run_times": {"this_property": ["r²SCAN single point with band energies, 2 runs (8 atoms, 576 k-points): 9 s (bands at 100 k-points) and 14 s (bands at 216 k-points) on 4 vCPUs.", "r²SCAN single point with band energies, 3 runs (8 atoms, 576 k-points): from 9 s (bands at 320 k-points) to 10 s (bands at 635 k-points) on 16 vCPUs (AMD EPYC), summing to 28 s.", "BoltzTraP2, band interpolation and Boltzmann transport, 3 runs (8 atoms, 7 bands): from 4 s (100 irreducible k-points) to 7 s (635 irreducible k-points) on 4 vCPUs (AMD EPYC), summing to 15 s.", "Together these used 10 vCPU-minutes."]}}